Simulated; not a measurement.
{"formula": "Ba2ZnIn", "space_group": "P4/mmm", "property": "plasma frequency and Fermi velocity", "method": {"name": "r²SCAN", "program": "The DFT code and BoltzTraP2 26.3.1", "known_error": "In our tests on 28 metals, its plasma frequencies missed the measured ones by 13% in the median and were mostly too high, most of all in the magnets Fe and FeSn, at 1.7 and 2.6 times the measured."}, "notes": ["BoltzTraP2 interpolated the bands from 336 irreducible k-points. The sums over the Fermi surface are at 300 K, without spin–orbit coupling. The plasma frequency is Drude's, unscreened. All electrons are taken to have one mean free path λ, which isn't calculated. Correlations that make electrons heavier are left out."], "caution": "The crystal's structure or ground state is in some doubt; see the notes after the results.", "structure": {"cell": {"a": 5.955, "c": 4.157}, "sites": [["Ba", "2e", 0, 0.5, 0.5], ["Zn", "1a", 0, 0, 0], ["In", "1c", 0.5, 0.5, 0]], "relaxed_in": "r²SCAN", "starting_structure": "a calculated one from the Alexandria database"}, "values": {"plasma_frequency_eV": 3.34, "rms_fermi_velocity_1e5_m_per_s": 4.65, "resistivity_times_mean_free_path_1e-16_ohm_m2": 23.7, "lowest_plasma_frequency_eV": 2.81, "highest_plasma_frequency_eV": 4.19, "resistivity_times_mean_free_path_along_best_axis_1e-16_ohm_m2": 14.9, "resistivity_times_mean_free_path_along_worst_axis_1e-16_ohm_m2": 33.6}, "ground_state": {"method": "r²SCAN", "program": "dft", "energy_above_hull_meV_per_atom": 61, "magnetic_order": "none"}, "notes_on_the_results": {"notes": ["The plasma frequency is 2.81 eV in the ab plane and 4.19 along c, with a root mean square of 3.34. On their own k-mesh, these sums have 0.72 states per eV and atom at the Fermi level.", "The resistivity times λ is 33.6 × 10⁻¹⁶ Ω m² in the ab plane and 14.9 along c, with a harmonic mean of 23.7.", "The remaining notes are on the crystal's structure and ground state.", "Another structure of this formula, one from the Materials Project in space group Fm-3m, lies 6 meV per atom below the crystal."]}, "run_times": {"this_property": ["r²SCAN single point with band energies, 5 runs (4 atoms, 300 k-points): from 10 s (bands at 64 k-points) to 16 s (bands at 320 k-points) on 4 vCPUs (AMD EPYC), summing to 61 s.", "BoltzTraP2, band interpolation and Boltzmann transport, 3 runs (4 atoms, 4 bands): from 5 s (64 irreducible k-points) to 7 s (336 irreducible k-points) on 4 vCPUs (AMD EPYC), summing to 17 s.", "Together these used 5.2 vCPU-minutes."]}}